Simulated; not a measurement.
{"material": "amorphous As₁₂Se₈₈", "nominal_atomic_percent": {"As": 12.0, "Se": 88.0}, "how_its_cells_were_made": "A learned potential (a NEP) cooled 6 melts of about 100 atoms (starting temperature 1200 K) at 0.7 K/ps, under 0.3 GPa, and another, PET-MAD, annealed them. VASP, in r²SCAN+rVV10 without spin, then relaxed each glass's atoms and volume at 0 K. The melts were cooled under a load, which was chosen to bring six trial glasses near their measured densities. So fast a quench leaves more disorder than a real glass has, and the composition may really crystallise or unmix.", "cell": "Number 1 of 6. One cell's values scatter about the glass's.", "atoms_in_the_cell": {"As": 12, "Se": 88}, "structure": {"method": "A learned potential's quench, last relaxed in r²SCAN+rVV10 by our DFT code.", "cubic_cell_side_angstrom": 14.423, "positions_angstrom": {"As": [[1.2, 12.16, 1.76], [5.59, 11.93, 3.01], [6.52, 7.2, 1.32], [5.58, 8.62, 7.77], [0.56, 2.75, 10.31], [0.25, 5.79, 12.45], [8.18, 0.9, 0.57], [12.06, 0.81, 9.44], [7.38, 0.1, 6.06], [3.31, 10.62, 5.21], [9.86, 7.73, 1.35], [6.21, 0.74, 10.83]], "Se": [[0.13, 6.19, 8.49], [11.12, 9.13, 4.07], [8.13, 7.9, 3.0], [9.49, 10.81, 4.13], [8.69, 5.6, 8.95], [1.64, 12.4, 5.22], [7.6, 1.82, 2.75], [10.91, 4.69, 6.52], [12.93, 3.04, 9.12], [0.89, 9.34, 10.61], [13.45, 6.29, 0.08], [7.9, 8.7, 8.5], [0.5, 14.26, 2.68], [12.04, 13.45, 3.82], [0.35, 9.08, 4.17], [6.21, 3.88, 14.23], [3.61, 11.03, 8.76], [11.21, 1.06, 2.9], [12.51, 10.26, 8.25], [10.83, 11.0, 12.91], [8.74, 1.95, 8.67], [0.87, 3.28, 1.82], [2.98, 5.49, 3.1], [7.77, 14.07, 3.71], [14.3, 12.04, 14.17], [1.75, 7.67, 5.47], [6.05, 5.85, 5.16], [10.92, 9.63, 9.85], [5.64, 1.73, 5.91], [3.3, 3.55, 1.85], [14.15, 10.96, 5.4], [1.31, 2.55, 5.03], [0.3, 1.29, 0.82], [10.58, 5.48, 1.96], [5.6, 10.61, 13.24], [4.11, 7.02, 10.52], [3.84, 10.23, 2.89], [1.41, 8.82, 0.88], [6.43, 4.81, 1.95], [10.11, 8.27, 6.12], [10.71, 11.44, 0.68], [3.12, 1.65, 12.89], [8.27, 12.36, 9.62], [13.48, 2.01, 5.34], [2.33, 2.09, 7.14], [5.17, 0.5, 13.04], [7.19, 12.22, 13.75], [11.78, 5.99, 10.75], [13.91, 9.65, 14.29], [6.61, 9.55, 11.36], [4.42, 1.93, 9.67], [9.09, 0.22, 12.01], [4.35, 13.89, 2.25], [3.72, 0.36, 6.42], [11.43, 5.01, 14.28], [11.97, 8.25, 11.45], [14.35, 3.41, 12.56], [0.5, 5.83, 6.18], [12.19, 3.88, 4.71], [6.09, 7.3, 11.77], [9.14, 1.76, 6.36], [4.9, 6.41, 8.4], [8.23, 7.14, 14.07], [5.78, 8.18, 5.4], [2.85, 13.22, 9.29], [10.79, 13.21, 11.48], [11.62, 6.88, 7.13], [8.19, 10.97, 7.76], [1.88, 12.78, 11.51], [13.8, 11.95, 9.33], [2.97, 7.94, 13.74], [1.89, 9.57, 8.33], [8.33, 11.49, 1.24], [12.78, 0.2, 11.66], [2.37, 5.67, 13.66], [3.86, 5.0, 5.22], [10.64, 0.68, 0.67], [8.34, 3.03, 13.82], [7.26, 3.76, 8.93], [5.28, 12.01, 5.43], [10.53, 12.51, 5.39], [13.63, 13.93, 8.09], [3.91, 3.36, 11.46], [2.46, 10.55, 11.82], [1.69, 4.8, 9.57], [3.14, 12.92, 0.51], [5.91, 13.04, 9.71], [9.54, 5.49, 11.17]]}}, "density": {"method": "The volume that VASP's r²SCAN+rVV10 gave after the learned potential's quench.", "known_error": "It was about 4% under the measured density in 32 chalcogenide glasses and films.", "g_per_cm3": 4.34}, "thermal_conductivity": {"method": "Calculated by the harmonic theory of Allen and Feldman, in r²SCAN+rVV10 without spin, by our plane-wave PAW DFT code. That relaxed the cell's atoms again at its volume, to 0.003 eV/Å, and found its force constants by perturbation theory, at 300 eV and Γ. They were interpolated to 4×4×4 wavevectors, with the long-ranged forces of the Born charges. A mode's diffusivity sums its couplings to the others by the heat flux, and we gave that sum's delta function a Gaussian's standard deviation of 0.34 meV, which is four spacings of the lower half of the modes. The modes have Bose–Einstein statistics, and the structure is frozen at every temperature. Anharmonicity, the long free paths of sound waves, any electrons' heat and a film's interfaces are left out.", "known_error": "It usually reads low, and it failed its check on changes. For about 35 chalcogenide glasses and films at room temperature, it gave a median of about 0.75 of the measured value, and 0.6 to 1.15 for eight in ten. Most bulk selenides read about 0.7, as did Ge₂Sb₂Te₅, the best-measured film, while one laboratory's films and two Te-rich glasses mostly read high. It followed the changes among bulk Ge–Ga–Se glasses, but among like tellurides it did worse than assuming none. Other temperatures are unchecked, and many such glasses soften or crystallise below 600 K.", "at_300_k_w_per_m_k": 0.143, "along_x_y_and_z_at_300_k_w_per_m_k": [0.137, 0.162, 0.13], "by_temperature_w_per_m_k": {"100 K": 0.132, "150 K": 0.138, "200 K": 0.141, "250 K": 0.142, "300 K": 0.143, "400 K": 0.144, "500 K": 0.144, "600 K": 0.145}}, "dielectric_response": {"method": "Perturbation theory in r²SCAN+rVV10 by our DFT code, on one shifted k-point, with the ions' part from the harmonic modes at Γ. One soft mode can dominate that part in a cell.", "known_error": "These weren't checked against measurements, and defect levels in a quenched cell's gap can inflate them. In 99 chalcogenide cells the electronic constant was a median 6% above that of a method in VASP, and the static one 9%. In this cell, the program warned that the k-points may be too few for this response.", "electronic_dielectric_constant": 8.16, "static_dielectric_constant": 10.3, "mean_born_charges_e": {"As": 1.65, "Se": -0.23}}, "run_times": ["r²SCAN+rVV10 relaxation, perturbation theory with a field and Allen–Feldman sums in our DFT code (100 atoms): 1,232 s on 16 vCPUs (AMD EPYC)."]}